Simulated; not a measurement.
{"formula": "Mn3GaC", "space_group": "Pm-3m", "property": "magnetic ground state among collinear orders", "method": {"name": "r²SCAN", "program": "dft", "known_error": "On metals of V to Ni other than oxides and halides in our tests, it told rightly whether a magnet has a net moment or is an antiferromagnet in 82 of 96, made strong magnets' net moments 14% too large on average, and gave moments to 13 of 22 that have no magnetic order."}, "notes": ["The moments are spins alone, and a site's is that within a sphere whose radius is about 0.4 of its atom's shortest bond.", "r²SCAN can give a metal moments that are too large, or that the real one lacks, and can choose the wrong order.", "r²SCAN's large moments on Mn made several metals' volumes over 5% too large in our tests."], "caution": "Some of these results are doubtful; see the notes after them.", "structure": {"cell": {"a": 3.978}, "sites": [["Mn", "3c", 0, 0.5, 0.5], ["Ga", "1a", 0, 0, 0], ["C", "1b", 0.5, 0.5, 0.5]], "relaxed_in": "r²SCAN", "starting_structure": "a measured one from the Crystallography Open Database"}, "values": {"magnetic_order": "antiferromagnetic", "kind_of_order_is_decided_in_this_method": true, "net_moment_μB_per_formula_unit": 0.0, "site_moments_μB": {"Mn": [3.07, -3.07, 2.75, -2.75], "Ga": [0.07, -0.07], "C": [0.11, -0.11]}, "list_of_orders": [{"order": "the ground state's order (spins opposed in 1/3 of the Mn–Mn pairs at 2.81 Å and 1/3 of the bridged Mn–Mn pairs at 3.97 Å)", "energy_meV_per_magnetic_atom": -7.4}, {"order": "parallel spins", "energy_meV_per_magnetic_atom": 0}, {"order": "spins opposed in half of the Mn–Mn pairs at 2.81 Å and all of the bridged Mn–Mn pairs at 3.97 Å", "energy_meV_per_magnetic_atom": 15.9}]}, "measured": ["The measured magnetic order is antiferromagnetic, with k = (1/2, 1/2, 1/2) (quoted by Dias et al., arXiv:1708.09554, 2017).", "The measured ordered moment of its Mn atoms is 1.8 μB, in the antiferromagnetic state, by neutron diffraction (quoted by Tohei et al., Journal of Applied Physics, 2003).", "A real order can be non-collinear, or repeat over a longer distance than any of the few arrangements that are calculated.", "An ordered moment that is measured by neutrons includes the orbital part, and in an antiferromagnet is lowered by zero-point fluctuations of the spins, while a calculated one is the spin within a sphere.", "Measured: saturation moment per atom 0.852 μB (cubic perovskite, ferromagnetic cubic phase)."], "ground_state": {"method": "r²SCAN", "program": "dft", "energy_above_hull_meV_per_atom": 0}, "notes_on_the_results": {"notes": ["By their coarse meshes of k-points, the list's energies can be several meV off.", "Its volume ends 6% larger than in the measured structure from which it began, which is beyond the usual error.", "Spins are opposed in 1/3 of the Mn–Mn pairs at 2.81 Å and in 1/3 at 3.98 Å. The spins form (100) layers 2.0 Å apart, two up and two down.", "This is the lowest state found from seven collinear starts. The list's distances and energies, per Mn, are from rougher runs with fewer k-points, on the structure relaxed from parallel spins. With the two compared states relaxed and with the full k-points, this state lies 16.2 meV per Mn below parallel spins. The list leaves out further states, from +47 up.", "By our own fit to the orders' energies, the couplings compete. So a non-collinear order, which this search leaves out, may be lower.", "In its magnetic order, a distortion strains the crystal by up to 1.9% and shifts atoms by up to 0.03 Å, which is averaged out in the structure that is given."]}}